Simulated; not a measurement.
{"step": "CHCHCHC* → CHCHCH* + C*", "face": "tetragonal WSi₂(112)", "about": "Part of a network of reactions for the thermal atomic layer deposition of WSi2 on itself. The slab was cut from the crystal at rev-vdW-DF2's lattice (a = 3.226, c = 7.858 Å), and is 8.4 Å thick, with its lowest 57% of atoms held and Si outermost. In rev-vdW-DF2 it had the lowest surface energy of 19 endings of 9 low-index faces that aren't polar, each in its smallest cell, at chemical potentials midway between those of the film's equilibria with its two neighbouring solids. In rev-vdW-DF2's tests of this slab with Cl, CO and an adatom, a finer k-mesh than the energies' moved an energy of adsorption by up to 0.005 eV (0.3%), a wider cell (where the site was the same) by 0.04 eV (2.4%), and more held layers by 0.09 eV (5.5%), where the percentages are of those energies' mean size. Its outer atoms shift off their symmetric places, in patterns that lie within 0.02 eV a cell of one another. The film is taken to be this form of the crystal, though it may grow in another, or be amorphous.", "method": "Plane-wave PAW DFT in our DFT code. rev-vdW-DF2 made the structures and vibrations, from starts that learned potentials proposed, and r²SCAN+rVV10, optB88-vdW and RPBE are single points on those structures. optB88-vdW is close kin to rev-vdW-DF2, so their agreement shows little, and RPBE has no dispersion, so it binds large fragments too weakly. A star marks what is adsorbed. Each fragment is alone in its cell on a clean face, where a film that grows is crowded and rough. Energies are electronic, with no zero-point energy unless they say so. The slab is W24Si60, with its lowest 48 atoms held, in a cell of 1.24 nm² by 25 Å, with a dipole correction. Its k-mesh is 2×2 shifted for structures and 3×3 for energies, which are extrapolated from a Gaussian smearing of 0.2 eV. Each energy had a search for lower electronic states. rev-vdW-DF2's also tested for a magnet, and the other methods have spin only where it found one. Wavenumbers are with the slab held still, so by the reduced mass the stretch of a bond to one of its atoms is too low, by up to about half where that atom is much the lighter. Reactants and products are each at their lowest found, and apart, from runs that aren't among those timed here. Atoms count as bonded within 1.22 times the sum of their covalent radii plus 0.1 Å, and hollows of different stacking aren't told apart.", "search": "The learned potential PET-MAD began 18 scans and 40 guesses with the bonds half made, and refined the lowest, which it also tried at 24 other places. Another learned potential climbed from 32 copies of the lowest tops. DFT tried 3 of the lowest paths, and a lower one may exist. Moves between sites and conformers are taken to be faster than the step. One calculator jumped between all these structures, which is the likely cause of any warning on its trajectory's energy.", "known_errors": ["Against 15 barriers of small molecules on Ru, Rh, Ir and NiAl, derived from measurements (three are those of functionals that match molecular beams, one of them RPBE), the mean absolute error was 0.41 eV (46% of the mean size) in rev-vdW-DF2, 0.50 (55%) in r²SCAN+rVV10, 0.35 (39%) in optB88-vdW and 0.16 (18%) in RPBE. On average rev-vdW-DF2 put the 7 from the gas 0.56 eV (77%) too low, the 5 splittings on the surface 0.29 eV (31%) too low and the 3 recombinations 0.28 eV (22%) too high. In rev-vdW-DF2, 29 differences between them of over 0.2 eV (0.87 on average) were 58% off, and 86% had the right sign. So rev-vdW-DF2 missed our pass mark (0.2 eV and 25%, with differences under 50% off and 85% right in sign). RPBE met it. Trends between faces are barely tested. No measured case had a halogen, a precursor or a large ligand, or was on Mo or a silicide.", "A random 162 steps were searched again on PET-MAD alone, about three times as hard and from another seed. In rev-vdW-DF2 its top was over 0.1 eV lower (about 14% of a typical barrier) in 24, and that much higher in 11. Only 10 of the lower ones were converged saddles that lead to the products, and those were at most 0.5 eV lower.", "As a test of the program alone, VASP made r²SCAN+rVV10 single points on the same structures for 1099 steps of smaller fragments without spin. Its barriers differed from our DFT code's by a mean 0.004 eV (0.6% of their mean size), and by at most 0.03."], "outcome": "The top is a saddle that was converged on DFT's forces, with a negative curvature along its mode. DFT relaxations from its two sides gave the structures before and after it. Those could stop at 0.05 eV/Å, so either may be a shelf and no true minimum.", "top_above_the_reactants_eV": {"rev-vdW-DF2": 1.69, "r²SCAN+rVV10": 1.84, "optB88-vdW": 1.58, "RPBE": 1.59, "range": "0.26 eV, 16% of their mean size (0.26 eV without RPBE)"}, "reaction_energy_eV": {"rev-vdW-DF2": 0.9, "r²SCAN+rVV10": 0.92, "optB88-vdW": 0.87, "RPBE": 0.87, "range": "0.05 eV, 6% of their mean size (0.05 eV without RPBE)", "signs": "agree"}, "rates": {"about": "By transition-state theory, at kT/h over the highest in free energy of the top and the two sides, with no tunnelling, diffusion or count of equivalent paths. Where two fragments meet, a constant is per site, and is to be multiplied by both coverages. The adsorbate's atoms vibrate harmonically on a rigid slab, with imaginary modes and those under 50 cm⁻¹ raised to that, which understates the entropy of what is loosely bound.", "°C": [200, 300, 400], "forward": {"rev-vdW-DF2_zero_point_change_to_the_top_eV": -0.07, "rev-vdW-DF2_prefactor_over_the_top_at_300_°C_per_s": "7.5e+12", "log10_rate_constant_per_s": {"rev-vdW-DF2": [-4.5, -1.4, 0.8], "r²SCAN+rVV10": [-6.0, -2.7, -0.3], "optB88-vdW": [-3.2, -0.4, 1.6], "RPBE": [-3.3, -0.4, 1.6], "range": [2.8, 2.3, 1.9], "range_without_RPBE": [2.8, 2.3, 1.9]}}, "backward": {"rev-vdW-DF2_zero_point_change_to_the_top_eV": -0.01, "rev-vdW-DF2_prefactor_over_the_top_at_300_°C_per_s": "6.4e+12", "log10_rate_constant_per_s": {"rev-vdW-DF2": [4.5, 6.0, 7.0], "r²SCAN+rVV10": [3.1, 4.8, 6.0], "optB88-vdW": [5.3, 6.7, 7.6], "RPBE": [5.3, 6.6, 7.6], "range": [2.2, 1.9, 1.6], "range_without_RPBE": [2.2, 1.9, 1.6]}}}, "in_rev-vdW-DF2": {"apart": {"CHCHCHC*": "C to 2 Si and 1 W; C to 1 W; C to 1 Si", "CHCHCH*": "C to 1 Si and 1 W; C to 1 Si", "C*": "C to 2 Si and 1 W"}, "along_the_path": {"before": {"eV_against_the_top_on_the_structures_mesh": -0.66, "parting_C1–C2_Å": 1.57, "bonded": "C to 2 Si and 1 W; C to 1 Si (×2)"}, "top": {"eV_against_the_top_on_the_structures_mesh": 0.0, "parting_C1–C2_Å": 2.34, "bonded": "C to 2 Si and 1 W; C to 1 Si (×2)"}, "after": {"eV_against_the_top_on_the_structures_mesh": -0.1, "parting_C1–C2_Å": 2.87, "bonded": "C to 3 Si and 1 W; C to 1 Si (×2)"}}, "at_the_top": {"bonds_to_the_slab_Å": {"C1–Si(s)": [1.83, 1.9], "C1–W(s)": [2.16], "C2–Si(s)": [1.85], "C6–Si(s)": [1.87]}, "own_bonds_Å": {"C2–H3": 1.09, "C2–C4": 1.43, "C4–H5": 1.1, "C4–C6": 1.38, "C6–H7": 1.1}, "bader_charge_e": -3.15, "bader_charges_e": {"C1": -1.79, "C2": -0.73, "H3": 0.05, "C4": 0.0, "H5": 0.02, "C6": -0.74, "H7": 0.03}, "work_function_eV": {"clean": 4.63, "with_it": 4.33}, "d_band_centre_of_the_bonded_atoms_when_clean_eV": -0.31, "largest_move_of_a_slab_atom_Å": 0.97, "wavenumbers_cm-1": "122i 137 219 396 433 439 454 558 645 664 690 772 939 1022 1141 1250 1322 1428 2988 3009 3058", "structure_Å": "C1 0.00 0.00 0.51; C2 -0.87 -1.65 1.91; H3 -1.15 -0.84 2.59; C4 -0.18 -2.75 2.51; H5 0.06 -2.64 3.57; C6 0.19 -3.95 1.93; H7 0.61 -4.70 2.62; W(s) -1.27 0.13 -1.24; Si(s) 1.33 -0.83 -0.45; Si(s) 0.18 1.86 0.18; Si(s) -1.79 -1.72 0.31; Si(s) 0.27 -4.44 0.12"}}, "doubts": ["Some of these results are doubtful; see the notes after them."], "notes_on_the_results": {"doubts": ["C* moves distant atoms of the slab by up to 0.41 Å, so its energy may include a change of the face itself.", "The top moves an atom of the slab by 0.97 Å, so it doesn't simply lie on the face as that was cut."]}, "run_times": ["a search for a fragment's poses with the learned potential PET-MAD (91 atoms): 477 s on 16 vCPUs (AMD EPYC).", "a search for a step's saddles with the learned potential PET-MAD (91 atoms): 1,063 s on 16 vCPUs (Intel Xeon).", "rev-vdW-DF2 search for a saddle and its ends in our DFT code, with the learned potential PET-MAD choosing the steps, 2 runs (91 atoms): 364 to 728 s each on 16 vCPUs (AMD EPYC).", "rev-vdW-DF2 relaxation of a slab in our DFT code (84 atoms): 26 s on 16 vCPUs (AMD EPYC).", "rev-vdW-DF2 single point on a slab in our DFT code, with a search for lower electronic states, 3 runs (84 to 91 atoms): 16 to 832 s each on 16 vCPUs (AMD EPYC, Intel Xeon).", "r²SCAN+rVV10 single point on a slab in our DFT code, with a search for lower electronic states, 2 runs (84 to 91 atoms): 82 to 130 s each on 16 vCPUs (AMD EPYC).", "optB88-vdW single point on a slab in our DFT code, with a search for lower electronic states, 2 runs (84 to 91 atoms): 29 to 44 s each on 16 vCPUs (AMD EPYC).", "RPBE single point on a slab in our DFT code, with a search for lower electronic states, 2 runs (84 to 91 atoms): 19 to 32 s each on 16 vCPUs (AMD EPYC).", "searches for saddles and their ends with a learned potential, and not DFT (91 atoms): 24 s on one shared H100.", "rev-vdW-DF2 force constants of an adsorbate by finite differences in our DFT code, 2 runs (91 atoms): 194 to 477 s each on 16 vCPUs (AMD EPYC, Intel Xeon)."]}